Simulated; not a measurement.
{"formula": "NaLa(SO4)2", "space_group": "P-1", "property": "Seebeck coefficient against doping and temperature", "of": {"carriers": "electrons"}, "method": {"name": "Boltzmann equation at a constant relaxation time, on HSE06's bands with spin–orbit coupling", "program": "The DFT code and BoltzTraP2 26.3.1", "known_error": "In our only tests with gaps over 1 eV in r²SCAN, on three oxides and TiCoSb, whose gaps reach 2.2 eV, it fell short of all 14 measured coefficients, typically by a third. Our tests had bands that were fitted to HSE06's levels at fewer k-points."}, "notes": ["Each mass is that of one parabolic band with as many electrons and the same conductivity or Seebeck coefficient.", "The values without an axis are for grains of all orientations side by side. In so low a symmetry the axes are the conductivity's principal ones, which are found anew at each doping and temperature.", "While one sign of carrier conducts, the coefficient depends on how the relaxation time changes with energy, and not on its length. The second set of values has scattering in proportion to the density of states, which in doped crystals missed measurements by more, nearly always falling short, and sometimes had the wrong sign.", "Doping only moves the Fermi level in the static crystal's bands, which is crude at 10²¹ per cm³. Phonon drag and polarons are left out, and whether the crystal can be so doped or so heated isn't calculated.", "The remaining notes are on the crystal's structure and ground state.", "The gap in r²SCAN is typically 20 to 30% too narrow, by our tests."], "caution": "Some of these results are doubtful; see the notes after them.", "structure": {"cell": {"a": 6.449, "b": 6.757, "c": 7.083, "alpha": 87.47, "beta": 88.37, "gamma": 77.68}, "sites": [["Na", "2i", 0.0812, 0.211, 0.1514], ["La", "2i", 0.3787, 0.2719, 0.6769], ["S", "2i", 0.1219, 0.7018, 0.3382], ["S", "2i", 0.3953, 0.8003, 0.8241], ["O", "2i", 0.013, 0.6224, 0.186], ["O", "2i", 0.0389, 0.2374, 0.5106], ["O", "2i", 0.2208, 0.8699, 0.2703], ["O", "2i", 0.2291, 0.9786, 0.8718], ["O", "2i", 0.3037, 0.542, 0.4087], ["O", "2i", 0.2965, 0.6273, 0.7967], ["O", "2i", 0.4398, 0.2515, 0.0313], ["O", "2i", 0.5019, 0.1365, 0.3548]], "relaxed_in": "r²SCAN", "starting_structure": "a calculated one from the Materials Project"}, "values": {"net_doping_per_cm3": [1e+18, 1e+19, 1e+20, 1e+21], "seebeck_coefficient_microvolt_per_K": {"300 K": [-765, -567, -368, -166], "600 K": [-822, -624, -426, -226], "900 K": [-861, -663, -464, -266]}, "seebeck_coefficient_with_scattering_by_density_of_states_microvolt_per_K": {"300 K": [-747, -549, -350, -147], "600 K": [-806, -607, -408, -208], "900 K": [-846, -647, -448, -249]}, "seebeck_coefficient_by_axis_microvolt_per_K": {"best conducting": {"300 K": [-766, -568, -369, -166], "600 K": [-819, -620, -422, -222], "900 K": [-854, -656, -458, -258]}, "second": {"300 K": [-756, -558, -359, -155], "600 K": [-815, -616, -418, -218], "900 K": [-858, -659, -461, -262]}, "third": {"300 K": [-796, -597, -399, -204], "600 K": [-859, -660, -462, -263], "900 K": [-893, -694, -496, -297]}}, "conductivity_over_relaxation_time_1e18_per_ohm_m_s": {"300 K": [0.00091, 0.009, 0.089, 0.76], "600 K": [0.00035, 0.0035, 0.035, 0.32], "900 K": [0.00019, 0.0019, 0.019, 0.18]}, "conductivity_over_relaxation_time_by_axis_1e18_per_ohm_m_s": {"best conducting": {"300 K": [0.0014, 0.014, 0.14, 1.2], "600 K": [0.00055, 0.0055, 0.055, 0.5], "900 K": [0.00029, 0.0029, 0.029, 0.27]}, "second": {"300 K": [0.001, 0.01, 0.1, 0.84], "600 K": [0.00037, 0.0037, 0.037, 0.33], "900 K": [0.0002, 0.002, 0.02, 0.18]}, "third": {"300 K": [0.00026, 0.0026, 0.026, 0.23], "600 K": [0.00014, 0.0014, 0.014, 0.13], "900 K": [8.6e-05, 0.00086, 0.0086, 0.082]}}, "fermi_level_above_the_conduction_band_bottom_eV": {"300 K": [-0.2, -0.14, -0.08, -0.02], "600 K": [-0.45, -0.33, -0.21, -0.09], "900 K": [-0.71, -0.53, -0.36, -0.17]}, "conductivity_mass_in_electron_masses": {"300 K": [31, 31, 32, 37], "600 K": [79, 80, 80, 88], "900 K": [150, 150, 150, 160]}, "seebeck_mass_in_electron_masses": {"300 K": [8.2, 8.2, 8.1, 7.1], "600 K": [6.4, 6.4, 6.4, 6.0], "900 K": [5.8, 5.8, 5.7, 5.5]}, "highest_power_factor_over_relaxation_time_1e10_W_per_m_K2_s": {"300 K": 2.2, "600 K": 1.6, "900 K": 1.3}, "doping_at_that_power_factor_per_cm3": {"300 K": 7e+20, "600 K": 1e+21, "900 K": 1e+21}, "seebeck_coefficient_at_that_power_factor_microvolt_per_K": {"300 K": -197, "600 K": -226, "900 K": -266}, "gap_of_these_bands_eV": 7.51}, "ground_state": {"method": "r²SCAN", "program": "dft", "energy_above_hull_meV_per_atom": 0, "magnetic_order": "none"}, "notes_on_the_results": {"notes": ["The electrons are so heavy that they may hop rather than move in bands, which the calculation assumes.", "HSE06's levels were calculated at every k-point. A rough fit to them, from r²SCAN's bands, served only to choose the first of those k-points.", "The bands have a gap of 7.51 eV, against a gap of 5.08 eV in r²SCAN with spin–orbit coupling. HSE06 places f bands only roughly, so these results would be unreliable if the narrow f bands of La lay near a band edge, which this calculation doesn't tell.", "Within 0.3 eV of their bottom, the conduction bands have minima at the zone-boundary point k = (0.5, 0, 0.5) (one valley), at the zone-boundary point k = (0, 0.5, 0.5) (one valley, 0.07 eV higher), at the zone-boundary point k = (0, 0, 0.5) (one valley, 0.12 eV higher), at the zone-boundary point k = (0.5, 0.5, 0.5) (one valley, 0.14 eV higher) and further off at other points. Here k is in the reciprocal axes of the conventional cell. Valleys with a barrier of under 15 meV between them count as one. Where two bands cross, the interpolation can make the crossing look like a valley.", "The sums count the calculated bands' states within 1.2 eV of the band edges, with BoltzTraP2's limit on the Fermi function's argument (fd._FD_XMAX) set to 60. For the second set, our script finds the mean squared velocity at each energy in bins of 0.005 meV, on up to eight randomly shifted k-meshes.", "BoltzTraP2 interpolated the bands from 88 k-points that symmetry leaves distinct, and misses further points near the edges by about 1 meV. As a check, the sums were repeated with those further points in the interpolation, with other random shifts. That changes the given tables of Seebeck coefficients and conductivities by 2% or less, with a coefficient's size taken as at least 86 μV/K and at most 500.", "The highest power factor is sought among the dopings of 10¹⁷ to 10²¹ per cm³ that give the coefficient the carriers' own sign, and leave the Fermi level within 0.5 eV of the gap. At 600 and 900 K it is still rising at one of those limits.", "The remaining notes are on the crystal's structure and ground state.", "Learned potentials relaxed some other structures of this formula and put them higher, and DFT didn't calculate them, so one may still be lower."]}, "run_times": {"this_property": ["r²SCAN+SOC single point with band energies, 4 runs (24 atoms, 36 k-points): from 21 s (bands at 7 k-points) to 53 s (bands at 74 k-points) on 16 vCPUs, summing to 2.2 min.", "Gaussian-process model of a hybrid's correction to the bands, 4 runs: 1 to 3 s each on 4 vCPUs (AMD EPYC), summing to 8 s.", "HSE06+SOC single point with band energies, 3 runs (24 atoms, 12 k-points, light settings): from 99 s (bands at 12 k-points) to 2.1 min (bands at 18 k-points) on 16 vCPUs (AMD EPYC), summing to 5.5 min.", "HSE06+SOC single point with band energies, 2 runs (24 atoms, 12 k-points, bands at 62 k-points, light settings): 20 to 33 min each on 16 vCPUs (Intel Xeon).", "BoltzTraP2, band interpolation and Boltzmann transport, 2 runs (24 atoms, 28 bands): 30 s (88 irreducible k-points) and 39 s (124 irreducible k-points) on 4 vCPUs (AMD EPYC).", "BoltzTraP2, band interpolation and search for valleys (24 atoms, 28 bands, 88 irreducible k-points): 4 s on 4 vCPUs (AMD EPYC).", "Together these used 16 vCPU-hours."]}}